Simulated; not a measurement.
{"formula": "BiInS3", "space_group": "P2_1/m", "property": "point defect", "of": {"defect": "Co on In's site"}, "method": {"name": "HSE06 supercell at one k-point, with the atoms held where r²SCAN+rVV10 left them after a search in PBEsol, and corrected for its size", "program": "VASP 6.6.1, with our DFT code for the band gap and the permittivities, and pydefect 0.10.1 for the correction", "known_error": "Twelve levels of V to Ni in five semiconductors, none an oxide or halide, lay 0.2 eV too near the valence band on average and up to 0.75."}, "notes": ["Charges from +4 to −2 were calculated, in a supercell of 50 atoms whose images lie 10.2 Å apart. There, at one mean-value k-point, away from Γ, VASP relaxed 35 defect structures with PBEsol, and then, with r²SCAN+rVV10, the best at each charge that the defect held. A relaxation stops, often at its first step in the second functional, once it is predicted to gain under 4 meV more in the first or 8 meV in the second, and that gain is counted. One that runs out of steps may have up to 50 meV left. The size correction (after Kumagai and Oba) uses a static permittivity of 14 to 48 by axis.", "Where Co has a partly filled d or f shell, its levels are less sure, since its structures and spins come from semilocal functionals, and a hybrid too can misplace such a shell.", "An electron that might trap itself beside it wasn't sought. Only the nearest neighbours are listed, so longer bonds may be left out.", "The remaining notes are on the crystal's structure and ground state.", "Without spin–orbit coupling, the gap in r²SCAN+rVV10 of a compound of Pb, Bi or Po can be far wider than the real one, as it is in PbTe and Bi₂Te₃.", "With spin–orbit coupling a gap in r²SCAN+rVV10 is usually too narrow, so it needn't be nearer the real one than the gap without."], "caution": "The crystal's structure or ground state is in some doubt; see the notes after the results.", "structure": {"cell": {"a": 6.535, "b": 3.887, "c": 9.791, "beta": 92.66}, "sites": [["Bi", "2e", 0.1092, 0.25, 0.3512], ["In", "2e", 0.7436, 0.25, 0.9946], ["S", "2e", 0.0713, 0.25, 0.851], ["S", "2e", 0.4269, 0.25, 0.1474], ["S", "2e", 0.748, 0.25, 0.4799]], "relaxed_in": "r²SCAN+rVV10", "starting_structure": "a calculated one from the Materials Project"}, "values": {"host_band_gap_eV": 1.97, "stable_charges": [2, -1], "transition_levels": [{"charges": "+2/-1", "above_valence_band_eV": 0.48, "below_conduction_band_eV": 1.49}]}, "ground_state": {"method": "r²SCAN+rVV10", "program": "our DFT code", "energy_above_hull_meV_per_atom": 29, "magnetic_order": "none"}, "notes_on_the_results": {"notes": ["VASP then ran HSE06 on six of the defect's structures and on the perfect cell, with the atoms held. Those are the states that were stable in r²SCAN or might become so, with any other spin that lay lowest in PBEsol but that neither of the two could hold, and the hybrid hasn't tested any other charge. The valence-band top is the perfect cell's highest level, moved by r²SCAN's step from its k-point to the true top, and the gap of 2.0 eV is HSE06's by our DFT code. These values leave out spin–orbit coupling, which narrows the ground state's gap by 0.50 eV.", "As the Fermi level rises through the gap, the defect's charge goes from +2 to −1. (+2/−1) lies 0.48 eV above the valence-band top and 1.49 eV below the conduction-band bottom. It takes more than one electron at once (negative U), and there the charge +1 lies at most 0.96 eV higher (as −1 with free holes) and 0 lies 0.18 eV higher.", "Counting from the valence-band top, the study from r²SCAN+rVV10's energies, in the same gap, has (+3/+2) at 0.14 eV; (+2/0) at 0.40 eV; (0/−1) at 1.04 eV; (−1/−2) at 1.81 eV.", "At a charge of −1, with three unpaired electrons and 92% of the atoms' spin on one Co, it has 6 S at 2.45 to 2.71 Å, where In had 6 S at 2.61 to 2.71 Å. At a charge of +2, it has 6 S at 2.25 to 2.38 Å, where In had 6 S at 2.61 to 2.71 Å, and 2 S atoms have moved 0.9 to 1.0 Å off their sites, and two S have formed a bond of 2.04 Å.", "In HSE06 some of the charge is in a band at a charge of +1, so that state is left out.", "The remaining notes are on the crystal's structure and ground state.", "The crystal lies 29 meV per atom above another structure of this formula, one built by analogy with a form of InSbS₃, in space group Pnma."]}, "run_times": {"this_property": ["Our DFT code, r²SCAN single point, 2 runs (10 atoms): 7 s (36 k-points) and 39 s (150 k-points) on 4 vCPUs.", "Our DFT code, r²SCAN single point with band energies (10 atoms, 36 k-points, bands at 102 k-points): 7 s on 16 vCPUs (Intel Xeon).", "Our DFT code, r²SCAN single point with band energies, 4 runs (10 atoms): from 8 s (72 k-points, bands at 4 k-points) to 15 s (36 k-points, bands at 46 k-points) on 4 vCPUs (Intel Xeon), summing to 48 s.", "Our DFT code, HSE06 single point with band energies (10 atoms, 36 k-points, bands at 5 k-points): 73 s on 16 vCPUs (AMD EPYC).", "Our DFT code, r²SCAN DFPT Γ-point phonons, permittivity and Born charges with their ground state (10 atoms, 60 k-points, further k-points of its own for the field's response): 84 s on 4 vCPUs (AMD EPYC 9R45).", "pydefect, finite-size charge corrections, 47 runs: 2 to 3 s each on 4 vCPUs (AMD EPYC), summing to 2.0 min.", "Its runs, timed or not, include those on the perfect crystal, and the semilocal search for the defect's structures."]}}